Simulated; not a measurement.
{"formula": "Tl2SiS3", "space_group": "P-1", "property": "point defect", "of": {"defect": "S vacancy", "site": ["S", "2i", 0.1277, 0.5076, 0.2269]}, "method": {"name": "HSE06 supercell at one k-point, with the atoms held where r²SCAN+rVV10 left them after a search in PBEsol, and corrected for its size", "program": "VASP 6.6.1, with our DFT code for the band gap and the permittivities, and pydefect 0.10.1 for the correction", "known_error": "Seven anion vacancies' levels were 0.5 eV from measured ones on average."}, "notes": ["Only the nearest neighbours are listed, so longer bonds may be left out.", "In such a compound of Tl, HSE06's gap may be too wide as well as too narrow, and the levels' depths err with it.", "The remaining notes are on the crystal's structure and ground state.", "The gap in r²SCAN+rVV10 is typically 20 to 30% too narrow, by our tests.", "With spin–orbit coupling a gap in r²SCAN+rVV10 is usually too narrow, so it needn't be nearer the real one than the gap without."], "caution": "Some of these results are doubtful; see the notes after them.", "structure": {"cell": {"a": 6.549, "b": 6.681, "c": 8.328, "alpha": 68.2, "beta": 90.86, "gamma": 68.52}, "sites": [["Tl", "2i", 0.0592, 0.1115, 0.1713], ["Tl", "2i", 0.3112, 0.2574, 0.6098], ["Si", "2i", 0.4538, 0.4318, 0.1789], ["S", "2i", 0.1277, 0.5076, 0.2269], ["S", "2i", 0.2996, 0.7474, 0.5977], ["S", "2i", 0.479, 0.7511, 0.9962]], "relaxed_in": "r²SCAN+rVV10", "starting_structure": "a calculated one from the Materials Project"}, "values": {"host_band_gap_eV": 2.64, "stable_charges": [2, 0, -2], "further_charges_may_be_stable": true, "transition_levels": [{"charges": "+2/0", "above_valence_band_eV": 0.89, "below_conduction_band_eV": 1.75}, {"charges": "0/-2", "above_valence_band_eV": 2.51, "below_conduction_band_eV": 0.13}]}, "ground_state": {"method": "r²SCAN+rVV10", "program": "our DFT code", "energy_above_hull_meV_per_atom": 0, "magnetic_order": "none"}, "notes_on_the_results": {"notes": ["Charges from +2 to −2 were calculated, in a supercell of 48 atoms whose images lie 10.7 Å apart. There, at one mean-value k-point, away from Γ, VASP relaxed twelve defect structures with PBEsol, and then, with r²SCAN+rVV10, the best at each charge that the defect held. A relaxation stops, often at its first step in the second functional, once it is predicted to gain under 4 meV more in the first or 8 meV in the second, and that gain is counted. One that runs out of steps may have up to 50 meV left. The size correction (after Kumagai and Oba) uses a static permittivity of 12 to 22 by axis. Of three sites it is on the one that is lowest at a charge of +2, by 0.03 and 0.78 eV in PBEsol. Its other charges were started only there, and on another site its levels may differ.", "VASP then ran HSE06 on five of the defect's structures and on the perfect cell, with the atoms held. Those are the states that were stable in r²SCAN or might become so, and the hybrid hasn't tested any other charge. The valence-band top is the perfect cell's highest level, moved by r²SCAN's step from its k-point to the true top, and the gap of 2.6 eV is HSE06's by our DFT code. These values leave out spin–orbit coupling, which narrows the ground state's gap by 0.13 eV.", "As the Fermi level rises through the gap, the defect's charge goes from +2 to 0, then −2. (+2/0) lies 0.89 eV above the valence-band top and 1.75 eV below the conduction-band bottom. It takes more than one electron at once, but there the charge +1 lies 0.02 eV higher, so near that a negative U isn't shown. (0/−2) lies 2.51 eV above the valence-band top and 0.13 eV below the conduction-band bottom. It takes more than one electron at once, but there the charge −1 lies 0.05 eV higher, so near that a negative U isn't shown.", "Counting from the valence-band top, the study from r²SCAN+rVV10's energies, in the same gap, has (+2/+1) at 0.79 eV; (+1/0) at 0.85 eV; (0/−2) at 2.45 eV.", "At a charge of +2, its nearest Si (at first 2.09 Å away) moves about 0.65 Å outwards. At a charge of 0, its nearest Si (at first 2.09 Å away) moves about 0.35 Å inwards. At a charge of −2, one Tl atom nearby moves 2.0 Å towards the site, and then has 1 Si at 3.02 Å, 2 S at 3.09 to 3.60 Å and 4 Tl at 3.19 to 3.62 Å.", "That near the conduction-band bottom, and at so high a charge, (0/−2) may not lie in the gap at all, given the error of the correction for the cell's size.", "The study in r²SCAN has these doubts, which the hybrid hasn't tested. With the Fermi level at the conduction-band bottom, Si on S's site and a distant vacancy of Si together cost 1.8 eV less, so there this vacancy may turn into such a pair.", "The remaining notes are on the crystal's structure and ground state.", "Learned potentials relaxed some other structures of this formula and put them higher, and DFT didn't calculate them, so one may still be lower."]}, "run_times": {"this_property": ["Our DFT code, r²SCAN single point (12 atoms, 36 k-points): 9 s on 4 vCPUs (AMD EPYC).", "Our DFT code, r²SCAN single point (12 atoms, 120 k-points): 8 s on 16 vCPUs (AMD EPYC).", "Our DFT code, r²SCAN single point with band energies, 2 runs (12 atoms, 36 k-points): 6 s (bands at 53 k-points) and 10 s (bands at 102 k-points) on 16 vCPUs (AMD EPYC).", "Our DFT code, r²SCAN single point with band energies, 2 runs (12 atoms, 36 k-points): 12 s (bands at 15 k-points) and 16 s (bands at 30 k-points) on 4 vCPUs (AMD EPYC).", "Our DFT code, HSE06 single point with band energies (12 atoms, 36 k-points, bands at 4 k-points): 2.4 min on 16 vCPUs (AMD EPYC).", "Our DFT code, r²SCAN single point with band energies (12 atoms, 60 k-points, bands at 4 k-points): 11 s on 4 vCPUs (AMD EPYC).", "Our DFT code, r²SCAN DFPT Γ-point phonons, permittivity and Born charges with their ground state (12 atoms, 48 k-points, further k-points of its own for the field's response): 44 s on 16 vCPUs (AMD EPYC).", "Our DFT code, r²SCAN DFPT Γ-point phonons with their ground state (12 atoms, 210 k-points): 83 s on 16 vCPUs (AMD EPYC).", "pydefect, finite-size charge corrections, 18 runs: 2 to 3 s each on 4 vCPUs, summing to 43 s.", "Its runs, timed or not, include those on the perfect crystal, and the semilocal search for the defect's structures."]}}